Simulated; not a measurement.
{"formula": "C3H14N2O11S2U", "space_group": "P-1", "property": "electric field gradients and quadrupole couplings", "method": {"name": "r²SCAN+rVV10", "program": "dft", "known_error": "In our tests on 74 crystals, 83 quadrupole couplings of various elements lay typically 10% from the measured ones, and within 25% four times in five, though small ones can be far off."}, "notes": ["The gradients are for atoms at rest. Vzz is the tensor's principal value of largest size. A coupling is the size of eQVzz/h, for the isotope's tabulated quadrupole moment Q (Stone, IAEA, INDC(NDS)-0833, 2021). A site's number counts its element's sites in the structure's order. The gradients are calculated with harder PAW data than usual, which can change the gradients at elements other than U by about a tenth.", "Spin–orbit coupling is left out, which can move the gradients at and beside U. In our tests it moved some heavy elements' by next to nothing, and Bi's in Bi₂Se₃ by over half.", "Our tests had no ²H, and no ¹⁴N in a molecule. Where water or a CH₃, NH₃ or NH₄ group turns, a measured coupling is an average, and can be far smaller.", "The remaining notes are on the crystal's structure and ground state.", "Where empty 5f levels set the gap, that in r²SCAN+rVV10 can be far narrower than a hybrid functional's, and we haven't tested it against measurement.", "With spin–orbit coupling a gap in r²SCAN+rVV10 is usually too narrow, so it needn't be nearer the real one than the gap without."], "structure": {"cell": {"a": 7.299, "b": 7.277, "c": 11.662, "alpha": 92.9, "beta": 106.6, "gamma": 93.25}, "sites": [["N", "2i", 0.0993, 0.2165, 0.4087], ["N", "2i", 0.1106, 0.6986, 0.9171], ["H", "2i", 0.0225, 0.4361, 0.6535], ["H", "2i", 0.0241, 0.8029, 0.5651], ["H", "2i", 0.0141, 0.0582, 0.2451], ["H", "2i", -0.0187, 0.6722, 0.9354], ["H", "2i", 0.1241, 0.5676, 0.2493], ["H", "2i", 0.1172, 0.3754, 0.8006], ["H", "2i", 0.158, 0.8351, 0.9465], ["H", "2i", 0.1716, 0.3404, 0.4469], ["H", "2i", 0.1809, 0.1103, 0.4447], ["H", "2i", 0.208, 0.6138, 0.9647], ["H", "2i", 0.1995, 0.2338, 0.259], ["H", "2i", 0.223, 0.7042, 0.7719], ["H", "2i", 0.4334, 0.507, 0.6664], ["H", "2i", 0.4428, 0.4663, 0.1928], ["U", "2i", 0.4898, 0.122, 0.7534], ["C", "2i", 0.0207, 0.4667, 0.7456], ["C", "2i", 0.0626, 0.2011, 0.2761], ["C", "2i", 0.0836, 0.6671, 0.7849], ["O", "2i", 0.1868, 0.0734, 0.9576], ["O", "2i", 0.1947, 0.8655, 0.4743], ["O", "2i", 0.2364, 0.0922, 0.6943], ["O", "2i", 0.2575, 0.8425, 0.1863], ["O", "2i", 0.2763, 0.3716, 0.0654], ["O", "2i", 0.3161, 0.5689, 0.5247], ["O", "2i", 0.4595, 0.2629, 0.9359], ["O", "2i", 0.4863, 0.125, 0.1203], ["O", "2i", 0.4888, 0.7851, 0.4329], ["O", "2i", 0.4662, 0.452, 0.7443], ["O", "2i", 0.4896, 0.8423, 0.6361], ["S", "2i", 0.3466, 0.2048, 0.0181], ["S", "2i", 0.3669, 0.7647, 0.5152]], "relaxed_in": "r²SCAN+rVV10", "starting_structure": "a measured one from the Crystallography Open Database"}, "values": {"sites": {"N1": {"Vzz_1e21_V_per_m2": 2.25, "asymmetry": 0.39, "isotope": "14N", "quadrupole_coupling_size_MHz": 1.11, "highest_NQR_line_MHz": 0.941}, "N2": {"Vzz_1e21_V_per_m2": 2.09, "asymmetry": 0.68, "isotope": "14N", "quadrupole_coupling_size_MHz": 1.03, "highest_NQR_line_MHz": 0.95}, "H1": {"Vzz_1e21_V_per_m2": 2.73, "asymmetry": 0.03, "isotope": "2H", "quadrupole_coupling_size_MHz": 0.188, "highest_NQR_line_MHz": 0.143}, "H2": {"Vzz_1e21_V_per_m2": 2.59, "asymmetry": 0.03, "isotope": "2H", "quadrupole_coupling_size_MHz": 0.179, "highest_NQR_line_MHz": 0.135}, "H3": {"Vzz_1e21_V_per_m2": 2.49, "asymmetry": 0.09, "isotope": "2H", "quadrupole_coupling_size_MHz": 0.172, "highest_NQR_line_MHz": 0.133}, "H4": {"Vzz_1e21_V_per_m2": 2.57, "asymmetry": 0.03, "isotope": "2H", "quadrupole_coupling_size_MHz": 0.178, "highest_NQR_line_MHz": 0.135}, "H5": {"Vzz_1e21_V_per_m2": 2.66, "asymmetry": 0.04, "isotope": "2H", "quadrupole_coupling_size_MHz": 0.184, "highest_NQR_line_MHz": 0.139}, "H6": {"Vzz_1e21_V_per_m2": 2.7, "asymmetry": 0.04, "isotope": "2H", "quadrupole_coupling_size_MHz": 0.186, "highest_NQR_line_MHz": 0.142}, "H7": {"Vzz_1e21_V_per_m2": 2.33, "asymmetry": 0.03, "isotope": "2H", "quadrupole_coupling_size_MHz": 0.161, "highest_NQR_line_MHz": 0.122}, "H8": {"Vzz_1e21_V_per_m2": 2.72, "asymmetry": 0.05, "isotope": "2H", "quadrupole_coupling_size_MHz": 0.188, "highest_NQR_line_MHz": 0.143}, "H9": {"Vzz_1e21_V_per_m2": 2.57, "asymmetry": 0.05, "isotope": "2H", "quadrupole_coupling_size_MHz": 0.177, "highest_NQR_line_MHz": 0.135}, "H10": {"Vzz_1e21_V_per_m2": 2.9, "asymmetry": 0.05, "isotope": "2H", "quadrupole_coupling_size_MHz": 0.2, "highest_NQR_line_MHz": 0.153}, "H11": {"Vzz_1e21_V_per_m2": 2.53, "asymmetry": 0.07, "isotope": "2H", "quadrupole_coupling_size_MHz": 0.175, "highest_NQR_line_MHz": 0.134}, "H12": {"Vzz_1e21_V_per_m2": 2.48, "asymmetry": 0.07, "isotope": "2H", "quadrupole_coupling_size_MHz": 0.171, "highest_NQR_line_MHz": 0.131}, "H13": {"Vzz_1e21_V_per_m2": 3.2, "asymmetry": 0.13, "isotope": "2H", "quadrupole_coupling_size_MHz": 0.221, "highest_NQR_line_MHz": 0.173}, "H14": {"Vzz_1e21_V_per_m2": 3.19, "asymmetry": 0.11, "isotope": "2H", "quadrupole_coupling_size_MHz": 0.221, "highest_NQR_line_MHz": 0.172}, "U": {"Vzz_1e21_V_per_m2": 104, "asymmetry": 0.04, "Vzz_axis": "towards a neighbouring O"}, "C1": {"Vzz_1e21_V_per_m2": 1.04, "asymmetry": 0.22}, "C2": {"Vzz_1e21_V_per_m2": 4.09, "asymmetry": 0.41}, "C3": {"Vzz_1e21_V_per_m2": 3.98, "asymmetry": 0.32}, "O1": {"Vzz_1e21_V_per_m2": 12.7, "asymmetry": 0.08, "isotope": "17O", "quadrupole_coupling_size_MHz": 7.86, "highest_NQR_line_MHz": 2.35}, "O2": {"Vzz_1e21_V_per_m2": 12.6, "asymmetry": 0.12, "isotope": "17O", "quadrupole_coupling_size_MHz": 7.82, "highest_NQR_line_MHz": 2.34}, "O3": {"Vzz_1e21_V_per_m2": 0.36, "asymmetry": 0.7, "isotope": "17O", "quadrupole_coupling_size_MHz": 0.226, "highest_NQR_line_MHz": 0.063}, "O4": {"Vzz_1e21_V_per_m2": 0.2, "asymmetry": 0.24, "isotope": "17O", "quadrupole_coupling_size_MHz": 0.124, "highest_NQR_line_MHz": 0.037}, "O5": {"Vzz_1e21_V_per_m2": 13.2, "asymmetry": 0.09, "isotope": "17O", "quadrupole_coupling_size_MHz": 8.16, "highest_NQR_line_MHz": 2.44}, "O6": {"Vzz_1e21_V_per_m2": 13.2, "asymmetry": 0.14, "isotope": "17O", "quadrupole_coupling_size_MHz": 8.14, "highest_NQR_line_MHz": 2.43}, "O7": {"Vzz_1e21_V_per_m2": 13.5, "asymmetry": 0.12, "isotope": "17O", "quadrupole_coupling_size_MHz": 8.34, "highest_NQR_line_MHz": 2.49}, "O8": {"Vzz_1e21_V_per_m2": 13.6, "asymmetry": 0.05, "isotope": "17O", "quadrupole_coupling_size_MHz": 8.44, "highest_NQR_line_MHz": 2.53}, "O9": {"Vzz_1e21_V_per_m2": 13.8, "asymmetry": 0.02, "isotope": "17O", "quadrupole_coupling_size_MHz": 8.55, "highest_NQR_line_MHz": 2.57}, "O10": {"Vzz_1e21_V_per_m2": -12.8, "asymmetry": 0.75, "isotope": "17O", "quadrupole_coupling_size_MHz": 7.9, "highest_NQR_line_MHz": 2.18}, "O11": {"Vzz_1e21_V_per_m2": 13.5, "asymmetry": 0.1, "isotope": "17O", "quadrupole_coupling_size_MHz": 8.38, "highest_NQR_line_MHz": 2.51}, "S1": {"Vzz_1e21_V_per_m2": -2.2, "asymmetry": 0.61, "isotope": "33S", "quadrupole_coupling_size_MHz": 3.69, "highest_NQR_line_MHz": 1.96}, "S2": {"Vzz_1e21_V_per_m2": -2.08, "asymmetry": 0.77, "isotope": "33S", "quadrupole_coupling_size_MHz": 3.49, "highest_NQR_line_MHz": 1.91}}}, "ground_state": {"method": "r²SCAN+rVV10", "program": "dft", "energy_above_hull_meV_per_atom": 71, "magnetic_order": "none"}, "run_times": {"this_property": ["r²SCAN+rVV10 single point with electric field gradients (66 atoms, 75 k-points, 800 eV cutoff): 2.1 min on 16 vCPUs (AMD EPYC)."]}}